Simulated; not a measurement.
{"formula": "MgMn2(PO4)2F2", "space_group": "P1", "property": "magnetic ordering temperature, exchange couplings and magnons", "method": {"name": "r²SCAN+U (U = 1.7 eV on Mn) fit to collinear orders' energies, with a classical Monte Carlo", "program": "The DFT code and UppASD 6.0.2", "known_error": "On oxides and fluorides with a U it was mostly too low, and came within a quarter of the measured ordering temperature for 7 of 9 in our first test but only 1 of 11 in a second, where it gave 0.1 to 2 times the measured one, and it was far too high for a ferromagnetic iodide."}, "notes": ["These values belong to the calculated collinear order, which may well not be the real one, and another order would have others.", "The couplings are from the energies of collinear orders, with the relaxed crystal held. 27 runs were made, in cells of up to 30 atoms. The k-meshes have 30 to 60 points.", "The model leaves out anisotropy, which can hold a collinear order against a small gain.", "The Curie–Weiss temperature is much rougher than an ordering temperature, and can have the wrong sign where couplings compete.", "A coupling's neighbours are the number of such pairs that an atom of its first site has, on average.", "With the same couplings, quantum spins S would have mean-field and Curie–Weiss temperatures (S + 1)/S times as large as these classical ones.", "With a U the couplings and magnons may still be too strong. Classical spins order too low, which can hide that in the temperature.", "An element's sites are numbered as they come in the structure.", "The remaining notes are on the crystal's structure and ground state.", "In our tests on oxides, the gap in r²SCAN with a U missed measured ones by 0.5 eV on average, and was about as often too wide as too narrow.", "r²SCAN+U can choose the wrong magnetic order, or give one to a crystal that really has none."], "caution": "Some of these results are doubtful; see the notes after them.", "structure": {"cell": {"a": 5.187, "b": 5.238, "c": 7.266, "alpha": 102, "beta": 109.03, "gamma": 103.29}, "sites": [["Mg", "1a", 0, 0, 0], ["Mn", "1a", -0.0373, 0.629, 0.3143], ["Mn", "1a", 0.4442, 0.1099, 0.7936], ["P", "1a", 0.3632, 0.6682, 0.0464], ["P", "1a", 0.5581, 0.5615, 0.5732], ["O", "1a", 0.2233, 0.7848, 0.1916], ["O", "1a", 0.2304, 0.4784, 0.4582], ["O", "1a", 0.2622, 0.8113, 0.8806], ["O", "1a", 0.2528, 0.3545, 0.9698], ["O", "1a", 0.6285, 0.3956, 0.7243], ["O", "1a", 0.6895, 0.8637, 0.7104], ["O", "1a", 0.6863, 0.4922, 0.4149], ["O", "1a", 0.6963, 0.7721, 0.138], ["F", "1a", 0.1296, -0.0078, 0.5508], ["F", "1a", 0.7771, 0.2421, 0.0549]], "relaxed_in": "r²SCAN+U (U = 1.7 eV on Mn)", "starting_structure": "a calculated one from the Materials Project"}, "values": {"curie_temperature_K": null, "mean_field_temperature_K": null, "curie_weiss_temperature_K": 16, "model_keeps_the_order": false, "magnon_bandwidth_meV": null, "mean_spins_with_what_they_induce_μB": {"Mn1": 4.0, "Mn2": 4.0}, "chief_couplings": [{"pair": "Mn1–Mn2", "distance_Å": 3.54, "neighbours": 1, "J_meV": -0.32}, {"pair": "Mn1–Mn2", "distance_Å": 3.83, "neighbours": 1, "J_meV": -0.13}, {"pair": "Mn1–Mn2", "distance_Å": 5.21, "neighbours": 1, "J_meV": 1.52}, {"pair": "Mn1–Mn2", "distance_Å": 5.32, "neighbours": 1, "J_meV": 0.44}, {"pair": "Mn1–Mn2", "distance_Å": 5.59, "neighbours": 1, "J_meV": -0.99}, {"pair": "Mn1–Mn2", "distance_Å": 5.74, "neighbours": 1, "J_meV": -0.28}, {"pair": "Mn1–Mn2", "distance_Å": 5.78, "neighbours": 1, "J_meV": 0.91}, {"pair": "Mn1–Mn2", "distance_Å": 5.84, "neighbours": 1, "J_meV": 0.92}, {"pair": "Mn1–Mn1", "distance_Å": 5.19, "neighbours": 2, "J_meV": -0.2}, {"pair": "Mn1–Mn1", "distance_Å": 5.24, "neighbours": 2, "J_meV": -0.1}, {"pair": "Mn2–Mn2", "distance_Å": 5.24, "neighbours": 2, "J_meV": 2.37}, {"pair": "Mn2–Mn2", "distance_Å": 6.47, "neighbours": 2, "J_meV": 0.05}]}, "ground_state": {"method": "r²SCAN+U", "program": "dft", "energy_above_hull_meV_per_atom": 67, "magnetic_order": "ferromagnetic", "kind_of_order_is_decided_in_this_method": false}, "notes_on_the_results": {"notes": ["They are fitted to E = −Σ J e·e over pairs of unit vectors, so a positive J favours parallel spins. There are 16 couplings, out to 7.3 Å, which take in those of longer bonds. Of the couplings, 4 are too small to tell from none, and taken as none. The fit has no separate term for 3 bonds within that reach, the shortest at 6.89 Å, so their couplings are either missing or taken in by others. The fit misses the energies by 0.03 meV per spin, where those energies span 6.2 meV per spin.", "All of one atom's couplings add up to: Mn1 +1.47, Mn2 +6.90 meV.", "Cooled in UppASD, the model ends in a spiral with a period of about 21 Å, 0.19 meV per spin below this order. That gain is 8.2% of the cooled state's energy. In that state the Mn1–Mn2 pairs at 5.59 Å that are parallel in this order have a mean cosine of −0.50, and the Mn1–Mn2 pairs at 5.78 Å that are parallel in this order have a mean cosine of +0.11.", "In a classical Monte Carlo (UppASD) the cooled state orders at 7.9 K, against 21 K in mean field. Since that state isn't the collinear order that was calculated, neither of its temperatures is given as a value.", "The remaining notes are on the crystal's structure and ground state.", "The crystal's relaxation moved far from the starting structure.", "Another structure of this formula, one from the Materials Project in space group P-1, lies 11 meV per atom below the crystal.", "The magnetic order is undecided, since the lowest states are too close to rank with confidence.", "The gap depends on the order: in r²SCAN+U and on the same k-points, another state, with opposed spins and no net moment, has a gap that is 0.31 eV wider."]}, "run_times": {"this_property": ["r²SCAN+U single point, 27 runs (spin-polarised): from 13 s (30 atoms, 30 k-points) to 35 s (30 atoms, 36 k-points) on 16 vCPUs, summing to 10 min.", "UppASD, classical Heisenberg Monte Carlo temperature scan with the model's ground state (2 spins and 12 couplings per cell, supercells of some thousands of spins): 30 s on 16 vCPUs (Intel Xeon).", "Together these used 2.9 vCPU-hours."]}}